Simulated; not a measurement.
{"formula": "C7H8MnO7", "space_group": "P3_221", "property": "orbital make-up of the electronic states", "method": {"name": "r²SCAN+rVV10, with Löwdin's projections of the states", "program": "our DFT code", "known_error": "In our tests on 61 crystals, our DFT code and VASP agreed within 0.05 eV on a centre and 1 point on a share nine times in ten, but another choice of orbitals often changes a share by 10 to 60% of itself, and typically moves a centre by 0.1 eV, or by 0.3 for an early metal's d and 0.7 for a metal's p."}, "notes": ["Our DFT code projects the states on free atoms' orbitals, made orthogonal by Löwdin's method, and our own script averages over energy, so counts and shares are approximate.", "A shell's centre is the mean energy of the middle 80% of its filled states, over all its element's atoms, and its marks are the means around their 10% and 90% points. Its count includes its share of the bonds, so a formally empty shell has one too.", "Energies are from the valence-band top, and states are counted down to −12 eV. A shell may have gaps between its marks, so its centre is a mean and needn't be a level. Weight in a distant band can pull a mark far out, and the centre too.", "The shares of the highest filled and the lowest empty state are means over any states that are degenerate with them. Those within 0.3 eV can differ, since a flatter band nearby can outweigh that state.", "The rest of the states lies in shells that aren't named, such as most elements' outer s, or in no orbital, as between the atoms. Most metals' empty p shells aren't projected on, so their neighbours' counts and shares take in part of that weight.", "The remaining notes are on the crystal's structure and ground state.", "Without a U, the gap in r²SCAN+rVV10 of a compound with moments on an open d shell can be several times too narrow.", "r²SCAN+rVV10 can choose the wrong magnetic order, or give one to a crystal that really has none."], "caution": "Some of these results are doubtful; see the notes after them.", "structure": {"cell": {"a": 9.017, "c": 10.733}, "sites": [["Mn", "3a", 0.0305, 0, "2/3"], ["H", "6c", 0.0734, 0.4736, 0.6394], ["H", "6c", 0.128, 0.7492, 0.5506], ["H", "6c", 0.1835, 0.7967, 0.3609], ["H", "6c", 0.3024, 0.736, 0.4178], ["C", "3b", 0.2587, 0, "1/6"], ["C", "3b", 0.4221, 0, "1/6"], ["C", "3b", 0.7297, 0, "1/6"], ["C", "6c", 0.0411, 0.5185, 0.7233], ["C", "6c", 0.0448, 0.6741, 0.725], ["O", "3b", 0.8765, 0, "1/6"], ["O", "6c", 0.0551, 0.2196, 0.9295], ["O", "6c", 0.088, 0.7837, 0.6274], ["O", "6c", 0.1869, 0.7158, 0.421]], "relaxed_in": "r²SCAN+rVV10", "starting_structure": "a measured one from the Crystallography Open Database"}, "values": {"filled_shells": {"Mn 3d": {"electrons_per_atom": 5.2, "centre_eV": -1.83, "lower_mark_eV": -5.1, "upper_mark_eV": -0.2}, "H 1s": {"electrons_per_atom": 0.4, "centre_eV": -8.34, "lower_mark_eV": -10.4, "upper_mark_eV": -5.4}, "C 2p": {"electrons_per_atom": 2.3, "centre_eV": -6.07, "lower_mark_eV": -9.4, "upper_mark_eV": -1.6}, "O 2p": {"electrons_per_atom": 4.7, "centre_eV": -5.79, "lower_mark_eV": -9.6, "upper_mark_eV": -2.9}}, "shares_within_0.3_eV_of_the_valence_band_top_percent": {"Mn 3d": 64, "O 2p": 23, "C 2p": 7, "the rest": 6}, "shares_within_0.3_eV_of_the_conduction_band_bottom_percent": {"C 2p": 66, "O 2p": 21, "Mn 3d": 6, "H 1s": 2, "the rest": 6}, "shares_of_the_highest_filled_state_percent": {"Mn 3d": 62, "O 2p": 25, "C 2p": 8, "the rest": 5}, "shares_of_the_lowest_empty_state_percent": {"C 2p": 63, "O 2p": 20, "Mn 3d": 7, "H 1s": 4, "the rest": 7}}, "ground_state": {"method": "r²SCAN+rVV10", "program": "our DFT code", "energy_above_hull_meV_per_atom": 163, "magnetic_order": "antiferromagnetic"}, "notes_on_the_results": {"notes": ["What a shell has below the lowest energy that is counted, as in the 2s bands of N, O and F, is left out, so its count can be short. That limit may run through a band here, so the marks and centres of H 1s may depend on it."]}, "run_times": {"this_property": ["Our DFT code, r²SCAN+rVV10 single point with density of states (138 atoms, 48 k-points, 147-point k-mesh for the density of states, spin-polarised): 23 min on 16 vCPUs (AMD EPYC)."]}}